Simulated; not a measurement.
{"formula": "La8Co3Au2", "space_group": "C2/m", "property": "magnetic ground state among collinear orders", "method": {"name": "r²SCAN", "program": "dft", "known_error": "On metals of V to Ni other than oxides and halides in our tests, it told rightly whether a magnet has a net moment or is an antiferromagnet in 82 of 96, made strong magnets' net moments 14% too large on average, and gave moments to 13 of 22 that have no magnetic order. Its competing phases and elements may have used any of our builds. Put on one zero, their energies agreed within 0.13 meV per atom in nine of ten, but about one magnetic run in fifty ended in another state."}, "notes": ["The values leave out spin–orbit coupling.", "r²SCAN puts the magnetic metals Cr, Fe and Co too low in energy beside many of their compounds, so one that has been made can seem unstable, most of all where that element is among its competing phases."], "values": {"magnetic_order": "none", "kind_of_order_is_decided_in_this_method": true, "net_moment_μB_per_formula_unit": 0.0}, "structure": {"cell": {"a": 15.229, "b": 8.009, "c": 6.992, "beta": 107.8}, "sites": [["La", "4i", 0.1083, 0, 0.4055], ["La", "4i", 0.3949, 0, 0.5686], ["La", "8j", 0.1094, 0.2356, 0.9038], ["Co", "2a", 0, 0, 0], ["Co", "4h", 0, 0.2542, 0.5], ["Au", "4i", 0.2594, 0, 0.8275]], "relaxed_in": "r²SCAN", "starting_structure": "a calculated one from the Alexandria database"}, "ground_state": {"method": "r²SCAN", "program": "dft", "energy_above_hull_meV_per_atom": 114}, "notes_on_the_results": {"notes": ["No lower state came from starting with parallel or opposed spins."]}}